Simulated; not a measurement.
{"formula": "YSc3O6", "space_group": "Ia-3", "property": "point defect", "of": {"defect": "Zr on Sc's site"}, "method": {"name": "DD-RSH-CAM supercell at one k-point, with the atoms relaxed from where r²SCAN left them after a search in PBEsol, and corrected for its size, with r²SCAN's changes of energy in a larger supercell of 160 atoms", "program": "VASP 6.6.1, with our DFT code for the band gap and the permittivities, and pydefect 0.10.1 for the correction", "known_error": "Seventeen donors' levels were 0.19 eV from measured ones on average, but the six deeper than 0.1 eV were 0.4 off and the worst 1.7; those tests had no larger supercell and no relaxation in the hybrid."}, "notes": ["Where Zr has a partly filled d or f shell, its levels are less sure, since its starting structures and spins come from semilocal functionals, and a hybrid too can misplace such a shell.", "Only the nearest neighbours are listed, so longer bonds may be left out.", "In our tests on nine oxides of Zn, Cd or main-group metals, DD-RSH-CAM's gap was always wider than the measured one, by 0.7 eV on average. So this gap may be too wide, and levels may lie nearer one edge or both than is given.", "The remaining notes are on the crystal's structure and ground state.", "The gap in r²SCAN is typically 20 to 30% too narrow, by our tests."], "structure": {"cell": {"a": 10.032}, "sites": [["Y", "8a", 0, 0, 0], ["Sc", "24d", 0.2804, 0, 0.25], ["O", "48e", 0.1022, 0.1484, 0.6318]], "relaxed_in": "r²SCAN", "starting_structure": "an ordered model of a disordered alloy, made by putting other elements into a structure from the Materials Project or the Crystallography Open Database and relaxing it with the learned potential PET-OMat"}, "values": {"host_band_gap_eV": 7.06, "stable_charges": [1, -1], "transition_levels": [{"charges": "+1/-1", "above_valence_band_eV": 6.1, "below_conduction_band_eV": 0.97}]}, "ground_state": {"method": "r²SCAN", "program": "our DFT code", "energy_above_hull_meV_per_atom": 33, "magnetic_order": "none"}, "notes_on_the_results": {"notes": ["Charges from +1 to −1 were calculated, in a supercell of 80 atoms whose images lie 10.0 Å apart. There, at one mean-value k-point, away from Γ, VASP relaxed 14 defect structures with PBEsol, and then, with r²SCAN, the best at each charge that the defect held. A relaxation stops, often at its first step in the second functional, once it is predicted to gain under 4 meV more in the first or 8 meV in the second, and that gain is counted. One that runs out of steps may have up to 50 meV left. The size correction (after Kumagai and Oba) uses a static permittivity of 17.1.", "VASP then relaxed the perfect cell and three of the defect's structures in DD-RSH-CAM, on the same lattice. The perfect cell's atoms moved by up to 0.02 Å, which gained 0.10 eV, and the defect's structures were given the same moves beforehand. The valence-band top is the perfect cell's highest level, moved by r²SCAN's step from its k-point to the true top. The gap of 7.06 eV is DD-RSH-CAM's by our DFT code on r²SCAN's structure, plus the 0.07 eV by which relaxing widened it at the cell's k-point. DD-RSH-CAM's share of exact exchange falls from 100% at short range to 24% at long range, which is the inverse of the crystal's electronic permittivity, and is half way between at 0.3 Å.", "With r²SCAN, VASP also relaxed the states that are stable or nearly so in a larger supercell, of 160 atoms whose images lie 14.2 Å apart, and corrected them likewise. That changed their energies by +0.02 eV at +1, −0.01 eV at 0 and −0.02 eV at −1. DD-RSH-CAM wasn't run in that cell, and its energies at those charges are given the same changes.", "As the Fermi level rises through the gap, the defect's charge goes from +1 to −1. (+1/−1) lies 6.10 eV above the valence-band top and 0.97 eV below the conduction-band bottom. It takes more than one electron at once (negative U), and there the charge 0 lies 0.17 eV higher.", "Counting from the valence-band top, the study from r²SCAN's energies, in HSE06's gap of 5.4 eV, has (+1/−1) at 4.98 eV. That puts (+1/−1) 0.43 eV below HSE06's conduction-band bottom.", "At a charge of +1, it has 6 O at 2.06 to 2.17 Å, where Sc had 6 O at 2.08 to 2.22 Å. At a charge of −1, it has 6 O at 2.06 to 2.42 Å, where Sc had 6 O at 2.08 to 2.22 Å, and lies 0.3 Å off the site.", "The defect's own relaxation in DD-RSH-CAM gained 0.01 eV at +1, 0.10 eV at 0 and 0.04 eV at −1.", "The following capture's numbers are only for information, and aren't settled, since one of its two states isn't counted as stable. At a charge of −1 the defect can capture a hole from the valence-band top, which frees 5.92 eV. The atoms then move, by 4.8 amu^½ Å in mass-weighted distance, and give 1.01 eV to phonons, so the emission peaks at 4.92 eV. Of that relaxation, 0.35 eV is the correction for the cell's size, mostly for the ions' polarisation beyond it. The motion and its forces are only those within the cell. By the forces that set off that motion, the phonons' mean energy is 66 meV, and so the Huang–Rhys factor is 15. That makes the band 0.61 eV wide at half its height in the cold, and 0.66 eV at 300 K. The two states' parabolas cross 6.0 eV up, which is the classical barrier to capture without light. Any error in DD-RSH-CAM's gap passes into these energies. This capture is at the level (0/−1), 5.92 eV above the valence-band top and 1.14 eV below the conduction-band bottom. That isn't among the levels above, since the state at a charge of 0 misses being stable by 0.17 eV where it comes nearest. In that state, with one unpaired electron and 74% of the atoms' spin on one Zr, it has 6 O at 2.11 to 2.27 Å, where Sc had 6 O at 2.08 to 2.22 Å."]}, "run_times": {"this_property": ["Our DFT code, r²SCAN DFPT permittivity and Born charges with their ground state (40 atoms, 3×3×3 k-mesh, further k-points of its own for the field's response): 27 s on 16 vCPUs (AMD EPYC).", "Our DFT code, RPA@r²SCAN dielectric matrix at one q-point with its ground state (40 atoms, 1 k-point, 2,106 empty bands, 100 eV screening cutoff): 77 s on 16 vCPUs (AMD EPYC).", "Our DFT code, DD-RSH-CAM single point (40 atoms, 3×3×3 k-mesh): 69 s on 16 vCPUs (AMD EPYC).", "Our DFT code, DD-RSH-CAM's screened stand-in single point with band energies (40 atoms, 3×3×3 k-mesh, bands at 4 k-points): 5.2 min on 16 vCPUs (Intel Xeon).", "Our DFT code, r²SCAN single point (40 atoms, 3×3×3 k-mesh): 6 s on 16 vCPUs (AMD EPYC).", "Our DFT code, HSE06 single point with band energies (40 atoms, 3×3×3 k-mesh, bands at 4 k-points): 2.9 min on 16 vCPUs (AMD EPYC).", "Our DFT code, r²SCAN single point with band energies (40 atoms, 32 k-points, bands at 4 k-points): 40 s on 4 vCPUs (Intel Xeon Platinum 8259CL).", "Our DFT code, r²SCAN DFPT Γ-point phonons, permittivity and Born charges with their ground state (40 atoms, 3×3×3 k-mesh, further k-points of its own for the field's response): 1.7 min on 16 vCPUs (AMD EPYC).", "pydefect, finite-size charge corrections, 26 runs: 2 to 6 s each on 4 vCPUs (AMD EPYC), summing to 80 s.", "Its runs, timed or not, include those on the perfect crystal, and the semilocal search for the defect's structures."]}}